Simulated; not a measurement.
{"material": "amorphous SiO₂/largely crystalline HfO₂ with an oxide layer of 50% Pa and 50% Ti, at 3.6×10¹⁴ cations/cm²", "family": "thinner and thicker dipole layers between amorphous silica and largely crystalline hafnia", "design": {"dopant": "Pa", "codopant": "Ti", "share": 50, "cations": 4}, "added_cations_1e14_per_cm2": {"Pa": 1.81, "Ti": 1.81}, "method": "Learned potentials made this structure. NEP89 quenched the two films, and PET-MAD relaxed them, and then, with every mass set to 25 u, melted the middle of the stack at 5000 K, held it at 3200 K for 4.5 ps, cooled it to 1400 K in 9 ps and then to 100 K, and relaxed it. r²SCAN at 500 eV (PAW, Γ point, dipole correction) then relaxed it for up to 12 steps, towards 0.12 eV/Å. Atoms tagged 0 stayed where the potentials put them, and those tagged 2 moved as one body. The undoped stacks' and crystalline oxides' values were calculated beforehand in the DFT code, with the same PAW files. A threshold shift is the vacuum step of a blank, which is the same stack with a layer of HfO₂, less this stack's. The blank's layer has as many cations as this one. What HSE06 adds to the blank is taken from a blank with eight. No cell was tested for whether bonds still join the silica to the hafnia.", "check_against_measurements": "At this dose the method failed its check. With La, Al and Y, mean shifts from the blank were 0.165 V off, where predicting no shift gives 0.166, though the three came out in the measured order. From the stack with no layer, which wasn't the check's zero, they were 0.05 V off. The measured values were interpolated or scaled from other doses, and the other elements and quantities are unchecked at this one. No measured shift was compared for Pa. Measured with Ti alone, in other stacks: about +0.25 V for 1 nm of its oxide (Maeng et al., Applied Physics Letters 96, 082905, 2010).", "limits": "There is no silicon channel, gate metal or fixed charge, and the layer was put at the interface by hand. The potentials have no explicit long-range electrostatics. PET-MAD's energies favour large dipoles more than r²SCAN's do, so it probably exaggerates differences between layers. The slab's free faces can set its gap. The melt's height is fixed by an assumed volume for each oxide, which the added thickness mostly repeats.", "note": "This is one small glass. Its step scatters from glass to glass by 0.6 to 1.2 V, depending on the layer, so only the mean of many is a prediction. A state's shares are as the DFT code divides it among the atoms, and another division would give other shares.", "zero_of_the_shifts": "The blank only adds HfO₂ to HfO₂, which should shift nothing, yet its vacuum step lies 0.21 ± 0.05 V from that of the stack with no layer, for an unknown cause. So the zero of these shifts is unsure by about that much, and those from the blank were mostly more negative than the measured ones. This layer's mean shift is negative from the blank and positive from the stack with no layer, so the calculation doesn't show which way it moves a threshold.", "threshold_shift_of_all_cells_V": {"mean": -0.113, "standard_error": 0.058, "cells": 128, "mean_from_the_stack_with_no_layer": 0.1}, "r2SCAN": {"vacuum_step_hafnia_less_silica_eV": -0.538, "slab_gap_eV": 3.217, "highest_filled_state_shares": {"O": 0.9, "Si": 0.01, "Hf": 0.02, "Ti": 0.0, "Pa": 0.07}, "lowest_empty_state_shares": {"O": 0.2, "Si": 0.0, "Hf": 0.05, "Ti": 0.69, "Pa": 0.06}, "threshold_shift_V": -1.542, "largest_force_left_eV_per_angstrom": 0.115, "dopants": {"Pa": {"effective_coordination_number": 5.4, "oxygen_bond_angstrom": 2.164, "share_of_its_oxygens_on_Si": 0.1, "share_of_its_oxygens_on_Hf": 0.7}, "Ti": {"effective_coordination_number": 4.59, "oxygen_bond_angstrom": 1.87, "share_of_its_oxygens_on_Si": 0.3, "share_of_its_oxygens_on_Hf": 0.6}}, "Si_O_Si_bridges": 43, "oxygens_on_one_Si": 10, "O_O_bonds": 0}, "structure_from_the_learned_potentials": {"cell_angstrom": [10.5, 10.5, 28.0], "elements": "O O O O O Si O Si O O O O Si O Si O Si O Si O O O O Si O Si Si Si O Si O O O Si O Si Si O Si Si O O Si O O Si O Si O O O O O O O Si Si O O O O Si O O O O O O Si O O Si O Hf O O O O Hf Hf O O Hf O O Hf O O Hf O Hf O O O O O Hf O Hf O O O O O O O Hf O O O Hf Hf Hf O O Hf O Hf Hf O O O Hf Hf Hf O O O O O O Hf Hf Hf O O Hf O O O O O O Hf O O O Ti O Pa O Ti Pa O O O O", "tags": "0001011101010110011000000001011011100000001011011100110001011111101111011222212112112211212122221211222212212112211212122211112221121112111112121111111111111", "positions_angstrom": [[1.98, 3.914, 7.935], [7.871, 2.614, 8.053], [5.545, 5.747, 6.557], [5.501, 8.556, 10.505], [4.013, 0.08, 5.977], [2.491, 2.344, 11.147], [4.432, 7.373, 12.304], [0.234, 4.702, 11.719], [9.98, 6.447, 5.175], [9.101, 5.377, 15.736], [4.756, 4.007, 8.325], [5.985, 0.969, 11.458], [0.583, 4.335, 8.665], [7.29, 10.015, 9.563], [4.246, 8.791, 11.489], [0.914, 9.46, 8.915], [7.845, 2.907, 6.438], [1.278, 3.272, 11.947], [2.156, 10.361, 9.519], [8.814, 4.104, 5.917], [8.344, 1.584, 5.603], [6.611, 7.559, 8.234], [1.002, 4.284, 5.521], [5.262, 9.753, 6.593], [1.362, 9.98, 6.401], [8.335, 0.04, 6.125], [10.143, 5.045, 6.016], [9.019, 3.829, 15.305], [5.351, 8.254, 5.97], [5.236, 6.01, 11.919], [7.638, 3.604, 14.465], [2.798, 0.661, 8.229], [9.1, 4.462, 11.901], [7.47, 0.468, 10.908], [3.401, 1.671, 12.286], [9.176, 7.733, 5.814], [5.084, 4.227, 6.755], [10.095, 8.07, 7.11], [2.203, 3.553, 6.347], [0.196, 9.522, 7.466], [6.27, 3.27, 6.187], [4.989, 9.603, 8.18], [4.85, 0.975, 12.65], [9.394, 0.018, 7.38], [8.369, 1.789, 10.458], [4.833, 4.098, 9.932], [2.123, 1.965, 6.042], [0.917, 7.072, 13.848], [6.899, 6.037, 11.624], [6.26, 3.724, 10.725], [6.756, 10.362, 6.464], [8.835, 9.25, 5.196], [1.771, 2.646, 19.195], [4.442, 9.86, 12.751], [10.26, 2.956, 8.837], [2.582, 0.539, 6.629], [6.294, 7.138, 6.687], [3.059, 9.391, 10.506], [7.734, 7.048, 6.006], [10.431, 0.328, 17.303], [8.338, 4.479, 9.613], [7.639, 4.706, 11.052], [5.058, 4.898, 13.072], [0.718, 5.766, 12.815], [1.692, 1.16, 10.406], [10.331, 5.324, 7.618], [4.548, 5.59, 10.492], [0.679, 5.006, 10.168], [8.724, 2.898, 9.328], [5.303, 1.718, 13.991], [3.7, 4.014, 5.939], [6.162, 8.917, 9.096], [9.095, 2.892, 16.645], [1.758, 7.348, 21.297], [5.255, 0.665, 22.825], [0.007, 0.978, 20.998], [5.254, 3.472, 22.762], [1.872, 10.162, 18.731], [8.758, 2.098, 21.292], [5.288, 0.882, 17.661], [0.379, 5.378, 18.005], [1.755, 0.665, 22.82], [3.597, 3.628, 18.684], [10.227, 3.332, 14.316], [5.259, 8.725, 22.771], [5.259, 7.349, 21.301], [10.478, 7.83, 17.215], [1.749, 7.595, 19.12], [3.508, 10.014, 22.396], [2.123, 7.989, 13.274], [0.009, 10.016, 22.394], [8.518, 4.793, 18.557], [3.507, 0.979, 21.005], [8.758, 5.913, 22.822], [5.253, 5.911, 22.824], [7.012, 8.757, 20.82], [5.715, 3.673, 14.477], [0.007, 6.231, 21.002], [8.448, 0.85, 17.049], [5.434, 4.778, 18.62], [1.756, 5.912, 22.818], [3.507, 6.232, 21.002], [1.754, 3.472, 22.757], [7.007, 6.233, 21.009], [3.52, 3.219, 10.314], [3.501, 3.502, 20.807], [0.005, 4.761, 22.387], [6.764, 2.182, 17.159], [0.007, 8.752, 20.816], [1.545, 6.696, 15.351], [10.37, 3.448, 18.481], [3.504, 4.762, 22.388], [5.256, 2.098, 21.296], [5.154, 7.522, 19.059], [3.782, 2.275, 17.2], [7.009, 10.015, 22.4], [5.253, 2.288, 19.24], [1.756, 2.097, 21.289], [6.959, 8.756, 18.659], [1.761, 8.723, 22.766], [8.756, 3.474, 22.761], [0.002, 3.503, 20.804], [9.455, 9.865, 13.636], [8.96, 6.405, 17.452], [10.482, 9.189, 18.704], [8.758, 2.254, 19.128], [7.006, 3.506, 20.809], [7.008, 0.983, 21.011], [8.759, 8.724, 22.774], [7.017, 7.124, 17.293], [3.861, 10.137, 16.876], [7.006, 4.763, 22.393], [7.008, 3.51, 18.708], [3.498, 8.947, 18.737], [8.61, 10.045, 18.716], [8.762, 0.666, 22.822], [5.023, 6.305, 17.201], [6.753, 10.079, 17.062], [3.294, 7.661, 17.149], [5.235, 10.049, 19.136], [1.007, 2.899, 16.917], [3.516, 8.756, 20.815], [4.898, 7.408, 15.299], [8.759, 7.351, 21.302], [8.772, 7.609, 19.194], [0.358, 0.65, 13.197], [3.039, 5.299, 17.727], [1.612, 6.592, 17.396], [10.061, 7.972, 13.853], [3.331, 8.59, 15.018], [8.228, 10.192, 12.094], [0.985, 2.233, 13.693], [1.915, 1.08, 16.826], [2.284, 1.969, 14.792], [5.298, 4.712, 16.012], [8.681, 0.165, 15.188], [1.763, 9.767, 15.387]]}, "structure_after_r2SCAN": {"cell_angstrom": [10.5, 10.5, 28.0], "elements": "O O O O O Si O Si O O O O Si O Si O Si O Si O O O O Si O Si Si Si O Si O O O Si O Si Si O Si Si O O Si O O Si O Si O O O O O O O Si Si O O O O Si O O O O O O Si O O Si O Hf O O O O Hf Hf O O Hf O O Hf O O Hf O Hf O O O O O Hf O Hf O O O O O O O Hf O O O Hf Hf Hf O O Hf O Hf Hf O O O Hf Hf Hf O O O O O O Hf Hf Hf O O Hf O O O O O O Hf O O O Ti O Pa O Ti Pa O O O O", "tags": "0001011101010110011000000001011011100000001011011100110001011111101111011222212112112211212122221211222212212112211212122211112221121112111112121111111111111", "positions_angstrom": [[1.98, 3.914, 7.935], [7.871, 2.614, 8.053], [5.545, 5.747, 6.557], [5.501, 8.515, 10.502], [4.013, 0.08, 5.977], [2.447, 2.311, 11.125], [4.337, 7.322, 12.266], [0.15, 4.605, 11.678], [9.98, 6.447, 5.175], [8.8, 5.249, 15.602], [4.756, 4.007, 8.325], [5.896, 0.943, 11.394], [0.583, 4.335, 8.665], [7.256, 10.03, 9.507], [4.218, 8.733, 11.452], [0.914, 9.46, 8.915], [7.845, 2.907, 6.438], [1.191, 3.19, 11.895], [2.154, 10.346, 9.509], [8.814, 4.104, 5.917], [8.344, 1.584, 5.603], [6.611, 7.559, 8.234], [1.002, 4.284, 5.521], [5.262, 9.753, 6.593], [1.362, 9.98, 6.401], [8.335, 0.04, 6.125], [10.143, 5.045, 6.016], [8.75, 3.706, 15.158], [5.351, 8.254, 5.97], [5.135, 5.946, 11.913], [7.415, 3.5, 14.239], [2.798, 0.661, 8.229], [9.024, 4.351, 11.858], [7.396, 0.467, 10.861], [3.368, 1.631, 12.24], [9.176, 7.733, 5.814], [5.084, 4.227, 6.755], [10.095, 8.07, 7.11], [2.203, 3.553, 6.347], [0.196, 9.522, 7.466], [6.27, 3.27, 6.187], [4.989, 9.603, 8.18], [4.786, 0.891, 12.604], [9.394, 0.018, 7.38], [8.323, 1.782, 10.45], [4.783, 4.067, 9.928], [2.123, 1.965, 6.042], [0.691, 6.974, 13.753], [6.806, 5.955, 11.671], [6.195, 3.668, 10.719], [6.756, 10.362, 6.464], [8.835, 9.25, 5.196], [1.374, 2.446, 19.036], [4.372, 9.79, 12.716], [10.26, 2.956, 8.837], [2.582, 0.539, 6.629], [6.294, 7.138, 6.687], [3.058, 9.354, 10.456], [7.734, 7.048, 6.006], [10.055, 0.238, 17.286], [8.263, 4.475, 9.604], [7.557, 4.645, 11.056], [4.861, 4.795, 13.005], [0.609, 5.636, 12.788], [1.654, 1.12, 10.393], [10.331, 5.324, 7.618], [4.5, 5.567, 10.452], [0.644, 4.99, 10.162], [8.711, 2.903, 9.334], [5.206, 1.567, 13.982], [3.7, 4.014, 5.939], [6.149, 8.905, 9.095], [8.732, 2.744, 16.481], [1.352, 7.156, 21.155], [4.849, 0.473, 22.682], [-0.399, 0.787, 20.856], [4.848, 3.28, 22.62], [1.489, 9.974, 18.618], [8.352, 1.906, 21.15], [4.911, 0.737, 17.516], [0.004, 5.206, 17.879], [1.349, 0.474, 22.677], [3.204, 3.466, 18.551], [10.007, 3.246, 14.22], [4.853, 8.533, 22.628], [4.852, 7.157, 21.159], [10.095, 7.675, 17.087], [1.364, 7.399, 18.988], [3.102, 9.822, 22.254], [1.91, 7.887, 13.188], [-0.397, 9.824, 22.252], [8.127, 4.622, 18.395], [3.101, 0.788, 20.862], [8.352, 5.721, 22.68], [4.847, 5.72, 22.682], [6.605, 8.565, 20.677], [5.508, 3.55, 14.403], [-0.399, 6.04, 20.86], [8.072, 0.708, 16.946], [5.014, 4.613, 18.53], [1.35, 5.72, 22.675], [3.101, 6.04, 20.86], [1.348, 3.28, 22.615], [6.601, 6.041, 20.867], [3.453, 3.203, 10.287], [3.095, 3.31, 20.665], [-0.401, 4.569, 22.244], [6.381, 2.05, 17.001], [-0.399, 8.56, 20.674], [1.267, 6.613, 15.261], [9.979, 3.277, 18.326], [3.097, 4.57, 22.246], [4.85, 1.906, 21.153], [4.758, 7.352, 18.923], [3.396, 2.12, 17.078], [6.602, 9.823, 22.258], [4.867, 2.112, 19.095], [1.35, 1.905, 21.146], [6.577, 8.595, 18.522], [1.354, 8.531, 22.624], [8.35, 3.282, 22.618], [-0.404, 3.311, 20.661], [9.258, 9.736, 13.571], [8.575, 6.247, 17.323], [10.089, 9.026, 18.586], [8.346, 2.083, 18.96], [6.599, 3.314, 20.667], [6.601, 0.791, 20.868], [8.353, 8.532, 22.632], [6.64, 6.973, 17.174], [3.476, 10.006, 16.749], [6.599, 4.571, 22.251], [6.602, 3.363, 18.573], [3.123, 8.792, 18.623], [8.211, 9.872, 18.589], [8.356, 0.474, 22.679], [4.64, 6.152, 17.092], [6.385, 9.938, 16.924], [2.91, 7.533, 17.035], [4.856, 9.886, 18.988], [0.644, 2.733, 16.76], [3.11, 8.564, 20.672], [4.528, 7.209, 15.224], [8.352, 7.16, 21.16], [8.386, 7.441, 19.057], [0.108, 0.538, 13.049], [2.673, 5.135, 17.562], [1.237, 6.44, 17.282], [9.814, 7.824, 13.693], [3.03, 8.482, 14.956], [8.074, 10.114, 12.033], [0.732, 2.115, 13.58], [1.519, 0.918, 16.733], [1.994, 1.776, 14.687], [5.113, 4.547, 15.959], [8.439, 0.007, 15.109], [1.392, 9.621, 15.312]]}, "run_times": ["melt and quench of 2 cells with the learned potential PET-MAD, 64 runs (157 atoms): 2,881 to 5,072 s each on 4 vCPUs (AMD EPYC, Intel Xeon).", "r²SCAN relaxation, 128 runs (157 atoms): 194 to 1,286 s each on 16 vCPUs (AMD EPYC, Intel Xeon).", "HSE06 single point, 4 runs (157 atoms): 409 to 692 s each on 16 vCPUs (AMD EPYC)."]}